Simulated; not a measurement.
{"formula": "CsS2", "space_group": "I-42d", "property": "electric field gradients and quadrupole couplings", "method": {"name": "r²SCAN+rVV10", "program": "dft", "known_error": "In our tests on 74 crystals, 83 quadrupole couplings of various elements lay typically 10% from the measured ones, and within 25% four times in five, though small ones can be far off."}, "notes": ["The gradients are for atoms at rest. Vzz is the tensor's principal value of largest size. A coupling is the size of eQVzz/h, for the isotope's tabulated quadrupole moment Q (Stone, IAEA, INDC(NDS)-0833, 2021). A site's number counts its element's sites in the structure's order.", "The remaining notes are on the crystal's structure and ground state.", "The gap in r²SCAN+rVV10 is typically 20 to 30% too narrow, by our tests."], "caution": "Some of these results are doubtful; see the notes after them.", "values": {"sites": {"Cs1": {"Vzz_1e21_V_per_m2": 7.71, "asymmetry": 0.86, "isotope": "133Cs", "quadrupole_coupling_size_MHz": 0.64, "highest_NQR_line_MHz": 0.126}, "Cs2": {"Vzz_1e21_V_per_m2": -5.08, "asymmetry": 0.46, "isotope": "133Cs", "quadrupole_coupling_size_MHz": 0.421, "highest_NQR_line_MHz": 0.088}, "S1": {"Vzz_1e21_V_per_m2": 27.1, "asymmetry": 0.23, "Vzz_axis": "towards a neighbouring S", "isotope": "33S", "quadrupole_coupling_size_MHz": 45.5, "highest_NQR_line_MHz": 22.9}, "S2": {"Vzz_1e21_V_per_m2": -25.9, "asymmetry": 0.58, "Vzz_axis": "at 90° to its shortest bond (to S)", "isotope": "33S", "quadrupole_coupling_size_MHz": 43.5, "highest_NQR_line_MHz": 22.9}}}, "structure": {"cell": {"a": 11.379, "c": 13.015}, "sites": [["Cs", "8c", 0, 0, 0.168], ["Cs", "8d", 0.2991, 0.25, 0.125], ["S", "16e", 0.0729, 0.2359, 0.3133], ["S", "16e", 0.1043, 0.6604, 0.641]], "relaxed_in": "r²SCAN+rVV10", "starting_structure": "a guess, made by putting other elements into another crystal's structure, and relaxing or resizing it with learned potentials"}, "ground_state": {"method": "r²SCAN+rVV10", "program": "dft", "energy_above_hull_meV_per_atom": 37, "magnetic_order": "none"}, "notes_on_the_results": {"notes": ["By Löwdin's projections, S1's p orbital along the axis of Vzz holds 1.03 electrons, and the two across it 1.74 each on average; S2's p orbital along the axis of Vzz holds 1.79 electrons, and the two across it 1.15 each on average. These counts move charge from anions to cations, so they compare only between sites with like neighbours, and to about 0.03 electron. In our tests such counts followed large changes of a gradient, but not always those of about 10%.", "Where the asymmetry is near 1, Vzz's sign and axis say little."]}, "run_times": {"this_property": ["r²SCAN+rVV10 single point with electric field gradients (24 atoms, 75 k-points): 24 s on 16 vCPUs (Intel Xeon).", "r²SCAN+rVV10 single point (24 atoms, 75 k-points): 27 s on 16 vCPUs (Intel Xeon).", "Together these used 14 vCPU-minutes."]}}